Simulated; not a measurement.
{"material": "amorphous Hf₅₈Sc₂₃Si₁₄Al₅ oxynitride with 50% N", "nominal_atomic_percent": {"Al": 2.01, "Hf": 23.31, "N": 29.9, "O": 29.9, "Sc": 9.24, "Si": 5.63}, "how_its_cells_were_made": "The learned potential PET-MAD-S 1.6 cooled 6 melts of about 98 atoms (starting temperature 4200 to 4500 K) at 93 to 99 K/ps, with its pressure corrected to DFT's, to 45% of their starting temperature, and then to 300 K in a few ps. VASP, in r²SCAN+rVV10 without spin, then relaxed each glass's atoms and volume at 0 K. Springs kept the hot anions from pairing. So fast a quench leaves more disorder than a real glass has, and the composition may really crystallise or unmix.", "cell": "Number 6 of 6. One cell's values scatter about the glass's.", "atoms_in_the_cell": {"Al": 2, "Hf": 24, "N": 31, "O": 30, "Sc": 9, "Si": 6}, "structure": {"method": "A learned potential's quench, last relaxed in r²SCAN+rVV10 by our DFT code.", "cubic_cell_side_angstrom": 10.776, "positions_angstrom": {"Al": [[2.44, 7.54, 9.45], [3.95, 5.27, 10.73]], "Hf": [[7.76, 8.04, 6.01], [8.11, 10.2, 3.39], [7.7, 5.85, 3.5], [0.18, 1.61, 3.67], [5.0, 8.84, 3.25], [2.81, 9.84, 1.06], [10.65, 10.73, 6.18], [3.45, 2.77, 6.43], [5.2, 8.9, 9.07], [9.02, 5.14, 6.8], [9.68, 2.33, 9.42], [2.87, 0.31, 4.06], [6.61, 3.25, 7.62], [10.2, 7.44, 0.85], [5.18, 6.02, 7.66], [2.16, 2.56, 1.12], [1.09, 4.76, 9.14], [6.53, 3.43, 0.17], [3.18, 8.93, 6.58], [9.94, 3.89, 1.25], [1.98, 5.77, 6.18], [1.83, 0.06, 8.72], [8.12, 2.72, 4.2], [4.7, 5.06, 2.96]], "N": [[0.07, 9.41, 8.04], [2.83, 3.79, 10.24], [6.71, 9.17, 4.65], [2.99, 9.14, 8.75], [9.27, 1.18, 2.61], [2.92, 8.44, 2.61], [0.27, 2.41, 0.2], [0.93, 3.56, 2.7], [2.13, 4.11, 7.35], [9.89, 1.73, 5.38], [2.84, 5.07, 4.41], [5.77, 6.83, 3.04], [4.3, 0.03, 2.46], [9.31, 7.19, 7.32], [1.18, 6.66, 8.33], [3.57, 3.1, 2.64], [1.95, 2.39, 4.95], [5.54, 5.06, 0.89], [8.51, 3.45, 10.75], [4.05, 6.49, 9.35], [5.36, 2.97, 9.33], [3.93, 9.56, 4.83], [0.03, 4.98, 5.74], [7.21, 5.07, 8.28], [6.34, 3.92, 3.59], [6.41, 7.66, 7.6], [1.59, 7.82, 0.32], [6.18, 10.61, 9.55], [10.19, 4.0, 8.27], [0.81, 10.48, 4.33], [9.06, 4.28, 3.18]], "O": [[9.32, 9.44, 5.14], [1.64, 0.75, 2.12], [3.2, 1.72, 8.19], [4.99, 4.06, 6.68], [6.39, 1.11, 7.01], [1.04, 7.86, 6.01], [8.28, 10.06, 7.91], [7.98, 3.5, 6.07], [4.92, 9.72, 7.19], [1.99, 10.63, 6.62], [9.39, 6.99, 4.03], [8.36, 6.59, 1.49], [6.2, 1.85, 1.3], [0.25, 1.34, 7.93], [6.85, 9.47, 2.0], [6.96, 1.01, 4.08], [9.44, 0.18, 10.04], [10.7, 5.48, 0.21], [4.53, 9.11, 0.34], [1.21, 10.44, 10.6], [3.71, 6.92, 6.52], [6.66, 7.87, 10.16], [9.95, 9.16, 2.09], [9.35, 8.31, 9.98], [7.49, 6.12, 5.51], [0.74, 6.87, 2.58], [7.89, 1.85, 8.64], [3.39, 1.25, 10.66], [3.11, 5.85, 1.5], [4.39, 1.5, 5.03]], "Sc": [[0.38, 3.01, 6.56], [5.79, 10.73, 0.78], [0.09, 8.54, 3.92], [10.46, 0.3, 1.02], [5.63, 10.69, 5.6], [5.3, 2.01, 3.11], [6.42, 7.02, 1.06], [10.73, 5.33, 3.79], [7.87, 6.95, 8.95]], "Si": [[0.15, 7.75, 7.48], [9.49, 9.67, 9.04], [2.19, 7.18, 1.78], [2.33, 3.6, 3.73], [7.1, 0.45, 8.34], [3.79, 2.47, 9.57]]}}, "density": {"method": "The volume that VASP's r²SCAN+rVV10 gave after the learned potential's quench.", "known_error": "It was 4% from the measured density (root mean square) in 45 oxide glasses and dense films.", "g_per_cm3": 7.73}, "thermal_conductivity": {"method": "Calculated by the harmonic theory of Allen and Feldman, in r²SCAN+rVV10 without spin, by our plane-wave PAW DFT code. That relaxed the cell's atoms again at its volume, to 0.003 eV/Å, and found its force constants by perturbation theory, at 500 eV and Γ. They were interpolated to 4×4×4 wavevectors, with the long-ranged forces of the Born charges. A mode's diffusivity sums its couplings to the others by the heat flux, and we gave that sum's delta function a Gaussian's standard deviation of 1.2 meV, which is four spacings of the lower half of the modes. The modes have Bose–Einstein statistics, and the structure is frozen at every temperature. Anharmonicity, the long free paths of sound waves, any electrons' heat and a film's interfaces are left out.", "known_error": "It usually reads low, and it failed its check on films. For about 55 bulk oxide glasses at room temperature, it gave a median 0.8 of the measured value, and 0.65 to 1.1 for eight in ten. About a quarter of those were measured as diffusivities, which we multiplied by our own heat capacities. For 19 oxide and nitride films the median was 0.8 too, but that range was 0.5 to 1.6, and it predicted the changes between one laboratory's films no better than assuming none. In–Zn and In–Ga–Zn oxides read 0.45 to 0.75, and no oxide of Hf or Zr could be checked. Other temperatures are nearly unchecked, and the cold values can be much lower still, as Si₃N₄'s was at 100 K.", "at_300_k_w_per_m_k": 0.73, "along_x_y_and_z_at_300_k_w_per_m_k": [0.741, 0.735, 0.714], "by_temperature_w_per_m_k": {"100 K": 0.339, "150 K": 0.477, "200 K": 0.587, "250 K": 0.67, "300 K": 0.73, "400 K": 0.808, "500 K": 0.852, "600 K": 0.879}}, "dielectric_response": {"method": "Perturbation theory in r²SCAN+rVV10 by our DFT code, on a shifted 2×2×2 mesh, with the ions' part from the harmonic modes at Γ. One soft mode can dominate that part in a cell.", "known_error": "These weren't themselves checked against measurements. In 356 oxide cells both constants were a median 2% above those of a method in VASP, whose static constant erred by about 25% against measured oxides. That one was 1.6 to 1.8 times too high for five of nine films with much La or Zr, and only 0.4 to 0.6 of the four highest measured constants, those of Nb₂O₅, SrTa₂O₆, LaLuO₃ and a bismuth borate.", "electronic_dielectric_constant": 5.56, "static_dielectric_constant": 23.2, "mean_born_charges_e": {"Al": 2.8, "Hf": 4.87, "N": -3.15, "O": -2.63, "Sc": 3.71, "Si": 3.43}}, "run_times": ["r²SCAN+rVV10 relaxation, perturbation theory with a field and Allen–Feldman sums in our DFT code (102 atoms): 901 s on 16 vCPUs (AMD EPYC)."]}